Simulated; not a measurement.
{"series": "Wet etching by peracetic acid, as an oxidant, with 3 further water molecules: MF with three M′H₃ groups, one of which leaves", "what_changes": "the elements M and M′", "about": "These values are gathered from the members' own records, and the series may have further members that aren't given here. A pair of members is compared in the methods that have both. The methods disagree on it if two put it in opposite orders, each by more than any stated margin, and it's otherwise too close to tell if one is within that margin. Signs are counted likewise. A percentage is null where the mean size is within the margin. Agreement between methods doesn't show that they're right.", "quantities": [{"quantity": "the free-energy barrier at 25 °C, in kJ/mol, as the largest rise from the separate reactants, their complex or an intermediate", "methods_and_checks": ["Each cluster is a free molecule, whose name gives the bond that breaks after a dash, or as atoms 1 and 2 of its SMILES, and one step's rate isn't a film's etch rate. The functionals' values are def2-TZVPD single points by PySCF 2.15.1, in SMD water unless another continuum is named, on B3LYP-D4's structures, which a learned potential proposed, and with B3LYP-D4's vibrations. Any CCSD(T) is Psi4 1.11's DLPNO, with MP2's correction to the basis limit and ωB97M-V's solvation. The separate reactants are the cluster alone, and the etchant with its waters, each at 1 mol/L but for water, which is pure. Every method's barrier is along the path whose top is the lowest found by ωB97M-V, though it may start from a minimum beside that path, and every method's highest free energy is on that same path, which needn't be the lowest by the other methods. These calculations missed their check against measurements. ωB97M-V's barriers are 13 kJ/mol (17%) off on average for molecules in water, and order 49 of 53 clearly different pairs rightly, but its differences are about as far off as the measured ones are large. Against films' etch rates it's 27 kJ/mol (30%) off for Si, Ge and their compounds, and 44 (54%) too low for metals' oxides. It orders only 24 of 35 clear pairs of films rightly, and wrongly makes nitride faster than silica in dilute HF, and Ge slower than Si in H₂O₂.", "In our oxidations by peroxides, ωB97M-V is on average 14 kJ/mol (about 12% of the barrier) above CCSD(T) at 100 highest saddles whose O–O is over 1.7 Å, by up to 49, but on average level with it at 292 shorter ones. So a barrier with a long O–O is probably too high, and its choice between two mechanisms with unlike O–O lengths is unreliable.", "The products' complex is the lowest oxidised form that was found, which may lie further steps beyond the last saddle."], "members": [{"member": "Si(SiH₃)₂F–SiH₃", "note": "Oxidation in several steps.", "ωB97M-V": 79.2, "PBE0-D3(BJ)": 68.9, "r²SCAN-D4": 38.3, "LC-ωPBE-D3(BJ)": 97.7, "ωB97M-V in C-PCM": 94.8}, {"member": "Si(GeH₃)₂F–GeH₃", "note": "Oxidation in several steps.", "ωB97M-V": 80.7, "PBE0-D3(BJ)": 69.4, "r²SCAN-D4": 40.2, "LC-ωPBE-D3(BJ)": 99.0, "ωB97M-V in C-PCM": 91.2}, {"member": "Ge(SiH₃)₂F–SiH₃", "note": "Oxidation in several steps.", "ωB97M-V": 84.9, "PBE0-D3(BJ)": 72.5, "r²SCAN-D4": 62.1, "LC-ωPBE-D3(BJ)": 103.6, "ωB97M-V in C-PCM": 92.6}, {"member": "Ge(GeH₃)₂F–GeH₃", "note": "Oxidation in one step.", "ωB97M-V": 128.0, "PBE0-D3(BJ)": 114.4, "r²SCAN-D4": 77.5, "LC-ωPBE-D3(BJ)": 148.4, "ωB97M-V in C-PCM": 143.7}], "agreement": {"margin": 4.0, "all methods": {"on_each_member's_sign": {"agree": 4, "disagree": 0}, "on_each_pair's_order": {"agree": 3, "disagree": 0, "too_close_to_tell": 3}}, "PBE0-D3(BJ) against ωB97M-V": {"on_each_member's_sign": {"agree": 4, "disagree": 0}, "on_each_pair's_order": {"agree": 3, "disagree": 0, "too_close_to_tell": 3}, "mean_difference": -11.9, "mean_absolute_difference_as_percent_of_the_mean_size": 12.8, "mean_absolute_difference_in_changes_between_members_as_percent_of_their_mean_size": 7.3}, "r²SCAN-D4 against ωB97M-V": {"on_each_member's_sign": {"agree": 4, "disagree": 0}, "on_each_pair's_order": {"agree": 5, "disagree": 0, "too_close_to_tell": 1}, "mean_difference": -38.7, "mean_absolute_difference_as_percent_of_the_mean_size": 41.5, "mean_absolute_difference_in_changes_between_members_as_percent_of_their_mean_size": 55.4}, "LC-ωPBE-D3(BJ) against ωB97M-V": {"on_each_member's_sign": {"agree": 4, "disagree": 0}, "on_each_pair's_order": {"agree": 5, "disagree": 0, "too_close_to_tell": 1}, "mean_difference": 19.0, "mean_absolute_difference_as_percent_of_the_mean_size": 20.4, "mean_absolute_difference_in_changes_between_members_as_percent_of_their_mean_size": 4.3}, "ωB97M-V in C-PCM against ωB97M-V": {"on_each_member's_sign": {"agree": 4, "disagree": 0}, "on_each_pair's_order": {"agree": 3, "disagree": 0, "too_close_to_tell": 3}, "mean_difference": 12.4, "mean_absolute_difference_as_percent_of_the_mean_size": 13.3, "mean_absolute_difference_in_changes_between_members_as_percent_of_their_mean_size": 19.3}}}, {"quantity": "the path's highest free energy above the separate reactants at 25 °C, in kJ/mol", "methods_and_checks": ["Each cluster is a free molecule, whose name gives the bond that breaks after a dash, or as atoms 1 and 2 of its SMILES, and one step's rate isn't a film's etch rate. The functionals' values are def2-TZVPD single points by PySCF 2.15.1, in SMD water unless another continuum is named, on B3LYP-D4's structures, which a learned potential proposed, and with B3LYP-D4's vibrations. Any CCSD(T) is Psi4 1.11's DLPNO, with MP2's correction to the basis limit and ωB97M-V's solvation. The separate reactants are the cluster alone, and the etchant with its waters, each at 1 mol/L but for water, which is pure. Every method's barrier is along the path whose top is the lowest found by ωB97M-V, though it may start from a minimum beside that path, and every method's highest free energy is on that same path, which needn't be the lowest by the other methods. These calculations missed their check against measurements. ωB97M-V's barriers are 13 kJ/mol (17%) off on average for molecules in water, and order 49 of 53 clearly different pairs rightly, but its differences are about as far off as the measured ones are large. Against films' etch rates it's 27 kJ/mol (30%) off for Si, Ge and their compounds, and 44 (54%) too low for metals' oxides. It orders only 24 of 35 clear pairs of films rightly, and wrongly makes nitride faster than silica in dilute HF, and Ge slower than Si in H₂O₂.", "In our oxidations by peroxides, ωB97M-V is on average 14 kJ/mol (about 12% of the barrier) above CCSD(T) at 100 highest saddles whose O–O is over 1.7 Å, by up to 49, but on average level with it at 292 shorter ones. So a barrier with a long O–O is probably too high, and its choice between two mechanisms with unlike O–O lengths is unreliable.", "The products' complex is the lowest oxidised form that was found, which may lie further steps beyond the last saddle."], "members": [{"member": "Si(SiH₃)₂F–SiH₃", "ωB97M-V": 79.2, "PBE0-D3(BJ)": 68.9, "r²SCAN-D4": 38.3, "LC-ωPBE-D3(BJ)": 97.7, "ωB97M-V in C-PCM": 94.8}, {"member": "Si(GeH₃)₂F–GeH₃", "ωB97M-V": 80.7, "PBE0-D3(BJ)": 69.4, "r²SCAN-D4": 40.2, "LC-ωPBE-D3(BJ)": 99.0, "ωB97M-V in C-PCM": 91.2}, {"member": "Ge(SiH₃)₂F–SiH₃", "ωB97M-V": 84.9, "PBE0-D3(BJ)": 72.5, "r²SCAN-D4": 62.1, "LC-ωPBE-D3(BJ)": 103.6, "ωB97M-V in C-PCM": 92.6}, {"member": "Ge(GeH₃)₂F–GeH₃", "ωB97M-V": 128.0, "PBE0-D3(BJ)": 114.4, "r²SCAN-D4": 77.5, "LC-ωPBE-D3(BJ)": 148.4, "ωB97M-V in C-PCM": 143.7}], "agreement": {"margin": 4.0, "all methods": {"on_each_member's_sign": {"agree": 4, "disagree": 0}, "on_each_pair's_order": {"agree": 3, "disagree": 0, "too_close_to_tell": 3}}, "PBE0-D3(BJ) against ωB97M-V": {"on_each_member's_sign": {"agree": 4, "disagree": 0}, "on_each_pair's_order": {"agree": 3, "disagree": 0, "too_close_to_tell": 3}, "mean_difference": -11.9, "mean_absolute_difference_as_percent_of_the_mean_size": 12.8, "mean_absolute_difference_in_changes_between_members_as_percent_of_their_mean_size": 7.3}, "r²SCAN-D4 against ωB97M-V": {"on_each_member's_sign": {"agree": 4, "disagree": 0}, "on_each_pair's_order": {"agree": 5, "disagree": 0, "too_close_to_tell": 1}, "mean_difference": -38.7, "mean_absolute_difference_as_percent_of_the_mean_size": 41.5, "mean_absolute_difference_in_changes_between_members_as_percent_of_their_mean_size": 55.4}, "LC-ωPBE-D3(BJ) against ωB97M-V": {"on_each_member's_sign": {"agree": 4, "disagree": 0}, "on_each_pair's_order": {"agree": 5, "disagree": 0, "too_close_to_tell": 1}, "mean_difference": 19.0, "mean_absolute_difference_as_percent_of_the_mean_size": 20.4, "mean_absolute_difference_in_changes_between_members_as_percent_of_their_mean_size": 4.3}, "ωB97M-V in C-PCM against ωB97M-V": {"on_each_member's_sign": {"agree": 4, "disagree": 0}, "on_each_pair's_order": {"agree": 3, "disagree": 0, "too_close_to_tell": 3}, "mean_difference": 12.4, "mean_absolute_difference_as_percent_of_the_mean_size": 13.3, "mean_absolute_difference_in_changes_between_members_as_percent_of_their_mean_size": 19.3}}}, {"quantity": "the free energy of the whole reaction with the neutral reagent, between separate molecules with no explicit water at 25 °C, in kJ/mol", "methods_and_checks": ["Each cluster is a free molecule, whose name gives the bond that breaks after a dash, or as atoms 1 and 2 of its SMILES, and one step's rate isn't a film's etch rate. The functionals' values are def2-TZVPD single points by PySCF 2.15.1, in SMD water unless another continuum is named, on B3LYP-D4's structures, which a learned potential proposed, and with B3LYP-D4's vibrations. Any CCSD(T) is Psi4 1.11's DLPNO, with MP2's correction to the basis limit and ωB97M-V's solvation. The separate reactants are the cluster alone, and the etchant with its waters, each at 1 mol/L but for water, which is pure.", "Against eight measured equilibria, ωB97M-V's net reactions are 28 kJ/mol (109%) too favourable for the four in which HF replaces a borate's OH, and 6 (47%) off on average for the rest."], "members": [{"member": "Si(SiH₃)₂F–SiH₃", "ωB97M-V": -521.2, "PBE0-D3(BJ)": -491.4, "r²SCAN-D4": -498.6, "LC-ωPBE-D3(BJ)": -510.9, "CCSD(T)": -527.3, "ωB97M-V in C-PCM": -521.4}, {"member": "Si(GeH₃)₂F–GeH₃", "ωB97M-V": -452.2, "PBE0-D3(BJ)": -427.3, "r²SCAN-D4": -431.9, "LC-ωPBE-D3(BJ)": -446.5, "CCSD(T)": -455.2, "ωB97M-V in C-PCM": -448.0}, {"member": "Ge(SiH₃)₂F–SiH₃", "ωB97M-V": -442.5, "PBE0-D3(BJ)": -417.8, "r²SCAN-D4": -423.4, "LC-ωPBE-D3(BJ)": -435.9, "CCSD(T)": -446.5, "ωB97M-V in C-PCM": -440.0}, {"member": "Ge(GeH₃)₂F–GeH₃", "ωB97M-V": -369.7, "PBE0-D3(BJ)": -350.1, "r²SCAN-D4": -354.0, "LC-ωPBE-D3(BJ)": -368.1, "CCSD(T)": -372.5, "ωB97M-V in C-PCM": -363.0}], "agreement": {"margin": 4.0, "all methods": {"on_each_member's_sign": {"agree": 4, "disagree": 0}, "on_each_pair's_order": {"agree": 6, "disagree": 0}}, "PBE0-D3(BJ) against ωB97M-V": {"on_each_member's_sign": {"agree": 4, "disagree": 0}, "on_each_pair's_order": {"agree": 6, "disagree": 0}, "mean_difference": 24.8, "mean_absolute_difference_as_percent_of_the_mean_size": 5.5, "mean_absolute_difference_in_changes_between_members_as_percent_of_their_mean_size": 6.6}, "r²SCAN-D4 against ωB97M-V": {"on_each_member's_sign": {"agree": 4, "disagree": 0}, "on_each_pair's_order": {"agree": 6, "disagree": 0}, "mean_difference": 19.4, "mean_absolute_difference_as_percent_of_the_mean_size": 4.4, "mean_absolute_difference_in_changes_between_members_as_percent_of_their_mean_size": 4.7}, "LC-ωPBE-D3(BJ) against ωB97M-V": {"on_each_member's_sign": {"agree": 4, "disagree": 0}, "on_each_pair's_order": {"agree": 6, "disagree": 0}, "mean_difference": 6.05, "mean_absolute_difference_as_percent_of_the_mean_size": 1.4, "mean_absolute_difference_in_changes_between_members_as_percent_of_their_mean_size": 5.8}, "CCSD(T) against ωB97M-V": {"on_each_member's_sign": {"agree": 4, "disagree": 0}, "on_each_pair's_order": {"agree": 6, "disagree": 0}, "mean_difference": -3.97, "mean_absolute_difference_as_percent_of_the_mean_size": 0.9, "mean_absolute_difference_in_changes_between_members_as_percent_of_their_mean_size": 2.3}, "ωB97M-V in C-PCM against ωB97M-V": {"on_each_member's_sign": {"agree": 4, "disagree": 0}, "on_each_pair's_order": {"agree": 6, "disagree": 0}, "mean_difference": 3.3, "mean_absolute_difference_as_percent_of_the_mean_size": 0.8, "mean_absolute_difference_in_changes_between_members_as_percent_of_their_mean_size": 4.8}}}]}